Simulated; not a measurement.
{"formula": "Nb6GaGe", "space_group": "Pm-3", "property": "relaxed structure and formation energy", "method": {"name": "r²SCAN", "program": "dft", "known_error": "On alloys and other crystals with few anions or none in our tests, it missed measured formation enthalpies by 0.05 eV per atom and volumes by 1.5% on average. Its competing phases and elements may have used any of our builds. Put on one zero, their energies agreed within 0.13 meV per atom in nine of ten, but about one magnetic run in fifty ended in another state."}, "notes": ["A learned potential took the relaxation's first steps, and DFT finished it. No distortion of lower symmetry was looked for, except any that an order of spins or orbitals brings, so the crystal may be unstable against one.", "The hull is built from a list of measured and predicted phases of these elements, in the same method. Most of those were relaxed by a learned potential and then loosely by DFT, which in a few left the potential's cell as it was.", "In our tests the cohesive energies of 22 transition metals missed by 0.4 eV per atom on average, and a compound carries its elements' errors in proportion.", "The states at the Fermi level are averaged over about 0.1 eV.", "The formation energy is relative to bcc Nb, α-Ga and diamond Ge.", "Our list of phases has no other structure of this formula, so none was compared.", "The relaxed crystal is itself among the listed phases, one from the Materials Project."], "structure": {"cell": {"a": 5.154}, "sites": [["Nb", "6f", 0.2533, 0, 0.5], ["Ga", "1a", 0, 0, 0], ["Ge", "1b", 0.5, 0.5, 0.5]], "relaxed_in": "r²SCAN", "before_relaxation": {"source": "a calculated one from the Materials Project", "space_group": "Pm-3", "cell": {"a": 5.185}, "sites": [["Nb", "6f", 0.2549, 0, 0.5], ["Ga", "1a", 0, 0, 0], ["Ge", "1b", 0.5, 0.5, 0.5]]}}, "values": {"formation_energy_eV_per_atom": -0.283, "energy_above_hull_meV_per_atom": 51, "cohesive_energy_eV_per_atom": 5.95, "band_gap_eV": 0.0, "states_at_fermi_level_per_eV_per_atom": 1.47, "unenhanced_sommerfeld_coefficient_mJ_per_K2_per_mol_of_atoms": 3.45, "density_g_per_cm3": 8.49, "volume_Å3_per_atom": 17.12, "magnetic_order": "none", "dimensions_of_bonding": 3, "is_polar": false, "nearest_neighbours_Å": {"Nb–Nb": 2.54, "Nb–Ge": 2.87, "Nb–Ga": 2.89}, "neighbours": {"Nb": "10 Nb (1 at 2.54, 1 at 2.61 and 8 at 3.16 Å), 2 Ge at 2.87 Å and 2 Ga at 2.89 Å", "Ga": "12 Nb at 2.89 Å [icosahedron]", "Ge": "12 Nb at 2.87 Å [icosahedron]"}, "lowest_mixture_of_other_formulas": [{"formula": "Nb5Ga2Ge", "space_group": "I4/mcm", "share_of_atoms": 0.5, "formation_energy_eV_per_atom": -0.477, "structure_is_from": "Alexandria"}, {"formula": "Nb", "share_of_atoms": 0.312}, {"formula": "Nb2Ge", "space_group": "Pnma", "share_of_atoms": 0.188, "formation_energy_eV_per_atom": -0.511, "structure_is_from": "Alexandria"}], "energy_above_that_mixture_meV_per_atom": 51}, "notes_on_the_results": {"notes": ["No lower state came from starting with parallel or opposed spins. The first, coarse run had moments, which died in the relaxation."]}, "run_times": {"relaxation_and_ground_state": ["The learned potential PET-MAD, first guess at the structure, which DFT may not use (8 atoms): 14 s on 4 vCPUs (AMD EPYC).", "r²SCAN single point, 9 runs (8 atoms): from 6 s (250 k-points, light settings) to 24 s (250 k-points, spin-polarised, light settings) on 4 vCPUs, summing to 1.8 min.", "r²SCAN single point, 3 runs (16 atoms, spin-polarised, light settings): from 6 s (5×5×5 k-mesh) to 9 s (128 k-points) on 16 vCPUs, summing to 24 s.", "r²SCAN relaxation, 3 runs (8 atoms): from 9 s (686 k-points, 4 steps) to 11 s (250 k-points, spin-polarised, 5 steps) on 16 vCPUs, summing to 30 s.", "r²SCAN single point with band energies (8 atoms, 432 k-points, bands at 100 k-points): 10 s on 4 vCPUs (AMD EPYC).", "Together these used 23 vCPU-minutes."]}}